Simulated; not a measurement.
{"formula": "NaPb2MnF11", "space_group": "C2/m", "property": "refractive index and optical absorption", "method": {"name": "r²SCAN+U by independent particles, moved to HSE06's gap, without excitons, local fields, phonons or spin–orbit coupling", "program": "dft", "known_error": "We have no test on magnets, and in our tests on 54 other crystals with direct gaps over 1.2 eV, it missed the refractive index measured below the gap by 3% on average."}, "notes": ["The onsets share the error of HSE06's gap. In our tests on 44 magnetic insulators of 3d metals, HSE06 missed the measured gap, mostly an edge of absorption, by 0.7 eV on average, and was usually too wide.", "The remaining notes are on the crystal's structure and ground state.", "In our tests on five chlorides and bromides, the gap in r²SCAN with a U was up to 1.5 eV too narrow. We have tested no fluoride, whose gap may be several eV too narrow.", "r²SCAN+U can choose the wrong magnetic order, or give one to a crystal that really has none."], "caution": "Some of these results are doubtful; see the notes after them.", "structure": {"cell": {"a": 9.324, "b": 6.843, "c": 8.013, "beta": 116.55}, "sites": [["Na", "2a", 0, 0, 0], ["Pb", "4i", 0.4958, 0, 0.7665], ["Mn", "2c", 0, 0, 0.5], ["F", "2d", 0, 0.5, 0.5], ["F", "4g", 0, 0.3233, 0], ["F", "4i", 0.2477, 0, 0.6488], ["F", "4i", 0.2622, 0, 0.1045], ["F", "8j", 0.0154, 0.1988, 0.31]], "relaxed_in": "r²SCAN+U (U = 1.7 eV on Mn)", "starting_structure": "a calculated one from the Open Quantum Materials Database"}, "values": {"refractive_index_at_long_wavelengths": 1.74, "electronic_permittivity": 3.02, "refractive_index_at_589_nm": 2.16, "refractive_index_at_589_nm_by_polarisation": {"along c": 1.94, "along b": 1.97, "perpendicular to the bc plane": 2.52}, "birefringence_at_long_wavelengths": 0.157, "birefringence_at_589_nm": 0.575, "abbe_number": null, "onset_of_direct_absorption_at_1_per_μm_eV": 1.74, "onset_above_band_gap_eV": 0.3, "onset_of_direct_absorption_at_10_per_μm_eV": 2.19, "direct_absorption_at_589_nm_per_μm": 6.4, "efficiency_of_an_ideal_solar_cell_0.5_μm_thick_by_direct_absorption_percent": 23.9}, "ground_state": {"method": "r²SCAN+U", "program": "dft", "energy_above_hull_meV_per_atom": 82, "magnetic_order": "antiferromagnetic"}, "notes_on_the_results": {"notes": ["Every transition is moved up by 0.81 eV, which makes the least direct gap 1.46 eV, as in HSE06. The band gap in HSE06 is 1.44 eV, and without phonons nothing is absorbed between the two.", "The transition across r²SCAN+U's least direct gap is forbidden or nearly so: its Kane energy 2|p|²/m is under 0.01 eV. No transition at that point up to 3.0 eV higher has a mean Kane energy of 1 eV.", "Some polarisation reaches 1 per μm at 1.61 eV, and at 1.94 eV all of them do, a spread of 0.33 eV. The first polarisation lies along c and the last perpendicular to the bc plane, 90° apart.", "Up to 8 eV, the mean ε₂, smoothed by 0.1 eV, has peaks of 2.3 at 2.5 eV and 1.1 at 5.4 eV.", "Light of 589 nm lies above the direct gap, so the index there is the real part of a complex one, which we haven't tested and which can change fast with the wavelength. The mean index doesn't rise from 656 nm to 486, where it is 2.02 and 1.73, so it has no Abbe number.", "Sunlight (AM1.5G) offers 31.2 mA/cm² above the band gap of 1.44 eV, of which a film 500 nm thick on a mirror, with no reflection at its front, absorbs 22.8. With only the radiative loss of a perfect absorber with that gap, a film's efficiency would be 23.9%. That is as uncertain as the absorption near the edge.", "The shift exceeds the gap that it corrects, so the strength of the absorption near the edge is uncertain. Where that absorption is strong, the index is uncertain too, even at long wavelengths. In a magnet one shift for all transitions is crude, and those within an ion's own shell, which colour many such crystals, are missing. If p, d or f levels of Pb form a band edge, spin–orbit coupling mixes them, which can brighten a weak or forbidden transition, though not one that parity forbids, and can shrink the spread between polarisations.", "The remaining notes are on the crystal's structure and ground state.", "The crystal's relaxation moved far from the starting structure."]}, "run_times": {"this_property": ["HSE06 single point with band energies (30 atoms, 3×3×3 k-mesh, bands at 7 k-points, spin-polarised): 1.7 min on 16 vCPUs (Intel Xeon).", "r²SCAN+U single point with independent-particle optics (30 atoms, 100 k-points, 50-point k-mesh for the optics, 234 bands, k·p interpolation between the k-points, spin-polarised): 6.3 min on 16 vCPUs (Intel Xeon).", "r²SCAN+U single point with independent-particle optics (30 atoms, 100 k-points, 1 k-point for the optics, 50 empty bands, spin-polarised): 42 s on 16 vCPUs (Intel Xeon).", "Together these used 2.3 vCPU-hours."]}}